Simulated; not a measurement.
{"formula": "WO3", "space_group": "Pbcm", "property": "shifts of the vibrations at Γ with pressure", "method": {"name": "harmonic modes at Γ, from force constants by perturbation theory in r²SCAN, in cells with 2% less and more volume, with the shape and atoms relaxed", "program": "The DFT code, with our own scripts for the modes and their slopes", "known_error": "In our tests on 14 insulators without moments, half of 62 measured slopes, all under 10 cm⁻¹ per GPa, were met within 0.4, and nine in ten within 1.1."}, "notes": ["A Grüneisen parameter is −d ln ν/d ln V, and a slope is that times the frequency over the bulk modulus, both at zero pressure and 0 K.", "A line whose frequency is imaginary or zero is given no shift.", "Under 50 cm⁻¹ neither a Grüneisen parameter nor a slope counts as a value, since a small error in the forces can change them much.", "In our tests, two codes' Grüneisen parameters differed by up to 0.15 for lines above 170 cm⁻¹, and mostly by up to 0.4 for those from 90 to 150, and none under 90 was compared. For a line near 90 cm⁻¹ that pressure softens fast, they were −5.9 and −4.4.", "Polar modes are taken at their transverse frequencies.", "A negative frequency is an imaginary one.", "The values leave out spin–orbit coupling.", "The remaining notes are on the crystal's structure and ground state.", "A real form can lie above another if it is made at high pressure or temperature. DFT can also misrank two forms, as r²SCAN puts rutile above anatase, and hcp Co above bcc.", "The gap in r²SCAN is typically 20 to 30% too narrow, by our tests."], "caution": "Some of these results are doubtful; see the notes after them.", "structure": {"cell": {"a": 3.874, "b": 7.728, "c": 7.461}, "sites": [["W", "4d", 0.0495, 0.2182, 0.25], ["O", "4c", 0.9957, 0.25, 0], ["O", "4d", 0.005, 0.9905, 0.25], ["O", "4d", 0.4958, 0.7374, 0.25]], "relaxed_in": "r²SCAN", "starting_structure": "a calculated one from the Materials Project"}, "values": {"highest_mode_slope_cm-1_per_GPa": null, "highest_mode_gruneisen_parameter": null, "least_gruneisen_parameter_of_modes_from_50_cm-1": null, "modes": [{"frequency_cm-1": -53, "symmetry": "B2g", "allowed_in": "Raman", "gruneisen_parameter": null, "slope_cm-1_per_GPa": null, "kinetic_energy_and_motion": "O 100%"}, {"frequency_cm-1": 34, "symmetry": "B2g", "allowed_in": "Raman", "gruneisen_parameter": null, "slope_cm-1_per_GPa": null, "kinetic_energy_and_motion": "W 99%"}, {"frequency_cm-1": 71, "symmetry": "Ag", "allowed_in": "Raman", "gruneisen_parameter": null, "slope_cm-1_per_GPa": null, "kinetic_energy_and_motion": "W 82%, O 18%"}, {"frequency_cm-1": 72, "symmetry": "B1g", "allowed_in": "Raman", "gruneisen_parameter": null, "slope_cm-1_per_GPa": null, "kinetic_energy_and_motion": "W 84%, O 16%"}, {"frequency_cm-1": 80, "symmetry": "B1u", "allowed_in": "infrared", "gruneisen_parameter": null, "slope_cm-1_per_GPa": null, "kinetic_energy_and_motion": "O 80%, W 20%; stretches W–O"}, {"frequency_cm-1": 85, "symmetry": "Ag", "allowed_in": "Raman", "gruneisen_parameter": null, "slope_cm-1_per_GPa": null, "kinetic_energy_and_motion": "W 85%, O 15%"}, {"frequency_cm-1": 114, "symmetry": "B2u", "allowed_in": "infrared", "gruneisen_parameter": null, "slope_cm-1_per_GPa": null, "kinetic_energy_and_motion": "W 95%"}, {"frequency_cm-1": 193, "symmetry": "B2g", "allowed_in": "Raman", "gruneisen_parameter": null, "slope_cm-1_per_GPa": null, "kinetic_energy_and_motion": "O 99%"}, {"frequency_cm-1": 196, "symmetry": "B1g", "allowed_in": "Raman", "gruneisen_parameter": null, "slope_cm-1_per_GPa": null, "kinetic_energy_and_motion": "W 77%, O 23%"}, {"frequency_cm-1": 213, "symmetry": "B3u", "allowed_in": "infrared", "gruneisen_parameter": null, "slope_cm-1_per_GPa": null, "kinetic_energy_and_motion": "W 63%, O 37%"}, {"frequency_cm-1": 230, "symmetry": "B3g", "allowed_in": "Raman", "gruneisen_parameter": null, "slope_cm-1_per_GPa": null, "kinetic_energy_and_motion": "W 58%, O 42%"}, {"frequency_cm-1": 236, "symmetry": "Au", "allowed_in": "neither Raman nor infrared", "gruneisen_parameter": null, "slope_cm-1_per_GPa": null, "kinetic_energy_and_motion": "W 53%, O 47%"}, {"frequency_cm-1": 252, "symmetry": "B2u", "allowed_in": "infrared", "gruneisen_parameter": null, "slope_cm-1_per_GPa": null, "kinetic_energy_and_motion": "O 100%"}, {"frequency_cm-1": 264, "symmetry": "B1g", "allowed_in": "Raman", "gruneisen_parameter": null, "slope_cm-1_per_GPa": null, "kinetic_energy_and_motion": "O 96%"}, {"frequency_cm-1": 270, "symmetry": "B3u", "allowed_in": "infrared", "gruneisen_parameter": null, "slope_cm-1_per_GPa": null, "kinetic_energy_and_motion": "O 92%"}, {"frequency_cm-1": 273, "symmetry": "Ag", "allowed_in": "Raman", "gruneisen_parameter": null, "slope_cm-1_per_GPa": null, "kinetic_energy_and_motion": "O 91%"}, {"frequency_cm-1": 274, "symmetry": "B1u", "allowed_in": "infrared", "gruneisen_parameter": null, "slope_cm-1_per_GPa": null, "kinetic_energy_and_motion": "O 100%"}, {"frequency_cm-1": 288, "symmetry": "B3g", "allowed_in": "Raman", "gruneisen_parameter": null, "slope_cm-1_per_GPa": null, "kinetic_energy_and_motion": "O 98%"}, {"frequency_cm-1": 302, "symmetry": "Ag", "allowed_in": "Raman", "gruneisen_parameter": null, "slope_cm-1_per_GPa": null, "kinetic_energy_and_motion": "O 88%"}, {"frequency_cm-1": 302, "symmetry": "B1g", "allowed_in": "Raman", "gruneisen_parameter": null, "slope_cm-1_per_GPa": null, "kinetic_energy_and_motion": "O 91%"}, {"frequency_cm-1": 304, "symmetry": "B2u", "allowed_in": "infrared", "gruneisen_parameter": null, "slope_cm-1_per_GPa": null, "kinetic_energy_and_motion": "O 87%"}, {"frequency_cm-1": 317, "symmetry": "B3u", "allowed_in": "infrared", "gruneisen_parameter": null, "slope_cm-1_per_GPa": null, "kinetic_energy_and_motion": "O 83%, W 17%"}, {"frequency_cm-1": 326, "symmetry": "B1u", "allowed_in": "infrared", "gruneisen_parameter": null, "slope_cm-1_per_GPa": null, "kinetic_energy_and_motion": "O 100%"}, {"frequency_cm-1": 327, "symmetry": "Au", "allowed_in": "neither Raman nor infrared", "gruneisen_parameter": null, "slope_cm-1_per_GPa": null, "kinetic_energy_and_motion": "O 98%"}, {"frequency_cm-1": 331, "symmetry": "Ag", "allowed_in": "Raman", "gruneisen_parameter": null, "slope_cm-1_per_GPa": null, "kinetic_energy_and_motion": "O 95%"}, {"frequency_cm-1": 334, "symmetry": "B2u", "allowed_in": "infrared", "gruneisen_parameter": null, "slope_cm-1_per_GPa": null, "kinetic_energy_and_motion": "O 95%"}, {"frequency_cm-1": 340, "symmetry": "B3g", "allowed_in": "Raman", "gruneisen_parameter": null, "slope_cm-1_per_GPa": null, "kinetic_energy_and_motion": "O 99%"}, {"frequency_cm-1": 343, "symmetry": "Au", "allowed_in": "neither Raman nor infrared", "gruneisen_parameter": null, "slope_cm-1_per_GPa": null, "kinetic_energy_and_motion": "O 99%"}, {"frequency_cm-1": 355, "symmetry": "B3u", "allowed_in": "infrared", "gruneisen_parameter": null, "slope_cm-1_per_GPa": null, "kinetic_energy_and_motion": "O 74%, W 26%"}, {"frequency_cm-1": 371, "symmetry": "B1g", "allowed_in": "Raman", "gruneisen_parameter": null, "slope_cm-1_per_GPa": null, "kinetic_energy_and_motion": "O 86%"}, {"frequency_cm-1": 385, "symmetry": "Au", "allowed_in": "neither Raman nor infrared", "gruneisen_parameter": null, "slope_cm-1_per_GPa": null, "kinetic_energy_and_motion": "O 56%, W 44%"}, {"frequency_cm-1": 428, "symmetry": "B3g", "allowed_in": "Raman", "gruneisen_parameter": null, "slope_cm-1_per_GPa": null, "kinetic_energy_and_motion": "O 62%, W 38%"}, {"frequency_cm-1": 450, "symmetry": "B2g", "allowed_in": "Raman", "gruneisen_parameter": null, "slope_cm-1_per_GPa": null, "kinetic_energy_and_motion": "O 100%"}, {"frequency_cm-1": 576, "symmetry": "B2g", "allowed_in": "Raman", "gruneisen_parameter": null, "slope_cm-1_per_GPa": null, "kinetic_energy_and_motion": "O 100%; stretches W–O"}, {"frequency_cm-1": 603, "symmetry": "B1u", "allowed_in": "infrared", "gruneisen_parameter": null, "slope_cm-1_per_GPa": null, "kinetic_energy_and_motion": "O 100%; stretches W–O"}, {"frequency_cm-1": 708, "symmetry": "B2u", "allowed_in": "infrared", "gruneisen_parameter": null, "slope_cm-1_per_GPa": null, "kinetic_energy_and_motion": "O 96%; stretches W–O"}, {"frequency_cm-1": 709, "symmetry": "Ag", "allowed_in": "Raman", "gruneisen_parameter": null, "slope_cm-1_per_GPa": null, "kinetic_energy_and_motion": "O 96%; stretches W–O"}, {"frequency_cm-1": 748, "symmetry": "B1g", "allowed_in": "Raman", "gruneisen_parameter": null, "slope_cm-1_per_GPa": null, "kinetic_energy_and_motion": "O 96%; stretches W–O"}, {"frequency_cm-1": 759, "symmetry": "B3u", "allowed_in": "infrared", "gruneisen_parameter": null, "slope_cm-1_per_GPa": null, "kinetic_energy_and_motion": "O 96%; stretches W–O"}, {"frequency_cm-1": 785, "symmetry": "B2u", "allowed_in": "infrared", "gruneisen_parameter": null, "slope_cm-1_per_GPa": null, "kinetic_energy_and_motion": "O 97%; stretches W–O"}, {"frequency_cm-1": 786, "symmetry": "B1g", "allowed_in": "Raman", "gruneisen_parameter": null, "slope_cm-1_per_GPa": null, "kinetic_energy_and_motion": "O 92%; stretches W–O"}, {"frequency_cm-1": 790, "symmetry": "Ag", "allowed_in": "Raman", "gruneisen_parameter": null, "slope_cm-1_per_GPa": null, "kinetic_energy_and_motion": "O 97%; stretches W–O"}, {"frequency_cm-1": 1000, "symmetry": "B2u", "allowed_in": "infrared", "gruneisen_parameter": null, "slope_cm-1_per_GPa": null, "kinetic_energy_and_motion": "O 100%; stretches W–O"}, {"frequency_cm-1": 1025, "symmetry": "B3u", "allowed_in": "infrared", "gruneisen_parameter": null, "slope_cm-1_per_GPa": null, "kinetic_energy_and_motion": "O 97%; stretches W–O"}, {"frequency_cm-1": 1055, "symmetry": "B1g", "allowed_in": "Raman", "gruneisen_parameter": null, "slope_cm-1_per_GPa": null, "kinetic_energy_and_motion": "O 99%; stretches W–O"}], "bulk_modulus_GPa": 156, "percent_change_of_axes_for_1_percent_of_volume": {"a": 0.4, "b": 0.44, "c": 0.16}}, "measured": ["Measured on WO3 (P21/c): bulk modulus 27 GPa."], "ground_state": {"method": "r²SCAN", "program": "dft", "energy_above_hull_meV_per_atom": 7, "magnetic_order": "none"}, "notes_on_the_results": {"notes": ["The lines at 708, 709, 748, 759, 785 and 790 cm⁻¹ move too unevenly on the two sides to have a single slope. Squeezing and stretching give Grüneisen parameters of 0.70 and 0.37 at 708 cm⁻¹; 0.69 and 0.36 at 709 cm⁻¹; 0.63 and 0.33 at 748 cm⁻¹; 0.61 and 0.30 at 759 cm⁻¹; 0.43 and 0.15 at 785 cm⁻¹; 0.33 and 0.05 at 790 cm⁻¹. Any other figure for such a line is the mean of the two sides', and counts as no value.", "An imaginary frequency means that in r²SCAN the crystal would distort along that vibration. Moving the atoms along the vibration at 53i cm⁻¹ would lower the space group to P2_1/c.", "No shift counts as a value, since the structure is unstable as calculated.", "Its harmonic spectrum, by frozen waves, has a mode of 54i cm⁻¹ at Γ, so the crystal may distort at 0 K, and all of this is for the undistorted structure.", "The remaining notes are on the crystal's structure and ground state.", "The crystal's relaxation began in space group P2_1/c with 16 atoms in the primitive cell, and ended within 0.03 Å of the higher symmetry of space group Pbcm.", "The crystal lies 7 meV per atom above another structure of this formula, a measured one (COD 2106293) in space group P-1."]}, "run_times": {"this_property": ["r²SCAN relaxation in a fixed cell, 9 runs (16 atoms, 192 k-points): from 12 s (3 steps) to 35 s (10 steps) on 16 vCPUs (AMD EPYC), summing to 2.8 min.", "r²SCAN DFPT Γ-point phonons with their ground state, 3 runs (16 atoms, 72 k-points): 27 to 33 s each on 16 vCPUs (AMD EPYC), summing to 92 s.", "Together these used 69 vCPU-minutes."]}}